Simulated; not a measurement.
{"formula": "Cu2O", "space_group": "Cmcm", "property": "a calculation that gave no result", "of": {"calculation": "band gap's change with temperature"}, "method": {"name": "the non-adiabatic theory of Allen, Heine and Cardona, with r²SCAN's electrons and harmonic phonons from displaced atoms in a supercell", "program": "VASP 6.6.1, and our DFT code for the ground state and the response to a field"}, "notes": ["The remaining notes are on the crystal's structure and ground state.", "r²SCAN binds monovalent Cu in oxides too weakly against divalent Cu and the metal, by about 0.1 eV for each Cu atom in our test against measurement. So it makes Cu₂O unstable against CuO and Cu, though the real one is stable.", "r²SCAN puts Cu's and Ag's filled d levels too high, so such a compound's gap is typically 0.8 to 1.5 eV too narrow, and can close."], "caution": "The crystal's structure or ground state is in some doubt; see the notes after the results.", "structure": {"cell": {"a": 3.692, "b": 7.215, "c": 5.888}, "sites": [["Cu", "4a", 0, 0, 0], ["Cu", "4c", 0, 0.311, 0.25], ["O", "4c", 0, 0.8437, 0.25]], "relaxed_in": "r²SCAN", "starting_structure": "a calculated one from the Open Quantum Materials Database"}, "ground_state": {"method": "r²SCAN", "program": "our DFT code", "energy_above_hull_meV_per_atom": 120, "magnetic_order": "none"}, "notes_on_the_results": {"notes": ["In r²SCAN it has an imaginary phonon, of 3i meV, away from Γ, so there are no harmonic vibrations to average over. So soft a mode depends on the functional and the meshes, and needn't mean that the crystal distorts. That phonon's wave vector is (0, 0.667, 0), in the reciprocal axes of the cell that is given.", "The remaining notes are on the crystal's structure and ground state.", "Another structure of this formula, a measured one (COD 9007497) in space group Pn-3m, lies 93 meV per atom below the crystal."]}, "run_times": {"this_calculation": ["Our DFT code, r²SCAN single point (6 atoms, 400 k-points): 6 s on 4 vCPUs (AMD EPYC).", "Our DFT code, r²SCAN DFPT permittivity and Born charges with their ground state (6 atoms, 400 k-points, further k-points of its own for the field's response): 24 s on 16 vCPUs (AMD EPYC).", "The learned potential PET-OMAD, relaxation, and quasi-harmonic phonons in supercells (6-atom unit cell): 2.5 min on 4 vCPUs (AMD EPYC)."]}}